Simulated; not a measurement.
{"formula": "C14H26CoO6", "space_group": "P-1", "property": "lattice thermal conductivity", "of": {"temperature_K": 300}, "method": {"name": "the phonons' Boltzmann equation with three-phonon, four-phonon and isotope scattering but none by spins, and wave-like tunnelling between branches, on forces from r²SCAN+rVV10", "program": "The DFT code, phono3py 4.13 and FourPhonon 1.3, with our own scripts for the force constants", "known_error": "In our tests near 300 K, some in PBEsol, crystals that were too anharmonic for this method or had imaginary modes came out at 0.3 to 4 times the measured value."}, "notes": ["The forces are those of the ferromagnetic state that was calculated, at 0 K. Heat that the spins carry is left out, and so is their scattering of phonons. That scattering would lower the lattice's part, above all where the spins are disordered. In our test at 300 K, MnF₂, MnO and MnTe, and NiO and Fe₂O₃ with a U, came out at 0.7 to 1.4 times their measured conductivities, but Cr₂O₃ at 3.4 times.", "An element's sites are numbered in the order in which the structure lists them.", "Wavevectors q are in the reciprocal axes of the conventional cell.", "The remaining notes are on the crystal's structure and ground state.", "Without a U, the gap in r²SCAN+rVV10 of a compound with moments on an open d shell can be several times too narrow.", "r²SCAN+rVV10 can choose the wrong magnetic order, or give one to a crystal that really has none."], "caution": "Some of these results are doubtful; see the notes after them.", "structure": {"cell": {"a": 5.236, "b": 8.725, "c": 8.949, "alpha": 74.57, "beta": 80.57, "gamma": 77.87}, "sites": [["Co", "1a", 0, 0, 0], ["H", "2i", -0.0303, 0.4738, 0.6767], ["H", "2i", 0.2165, 0.786, 0.5], ["H", "2i", 0.1778, 0.1892, 0.2655], ["H", "2i", 0.2071, 0.5692, 0.815], ["H", "2i", 0.2526, 0.4585, 1.0093], ["H", "2i", 0.2629, 0.5802, 0.4914], ["H", "2i", 0.24, 0.9097, 0.6818], ["H", "2i", 0.2967, 0.147, 0.4491], ["H", "2i", 0.3736, 0.3166, 0.3012], ["H", "2i", 0.44, 0.0383, 0.7083], ["H", "2i", 0.4941, 0.7046, 0.3882], ["H", "2i", 0.4942, 0.4222, 0.8571], ["H", "2i", 0.502, 0.8506, 0.9505], ["C", "2i", -0.008, 0.3529, 0.7512], ["C", "2i", 0.1369, 0.7573, 0.284], ["C", "2i", 0.1521, 0.32, 0.8708], ["C", "2i", 0.285, 0.7018, 0.425], ["C", "2i", 0.2816, 0.4516, 0.8875], ["C", "2i", 0.3444, 0.1919, 0.3234], ["C", "2i", 0.4114, 0.9127, 0.7352], ["O", "2i", 0.1406, 0.9011, 0.2061], ["O", "2i", 0.2032, 0.1828, 0.9664], ["O", "2i", 0.3441, 0.858, 0.9002]], "relaxed_in": "r²SCAN+rVV10", "starting_structure": "a measured one from the Crystallography Open Database"}, "values": {"conductivity_W_per_m_K": null}, "ground_state": {"method": "r²SCAN+rVV10", "program": "dft", "energy_above_hull_meV_per_atom": 120, "magnetic_order": "ferromagnetic", "kind_of_order_is_decided_in_this_method": false}, "notes_on_the_results": {"notes": ["The conductivity isn't settled, since the calculation gives its phonons a mean width of 71.6% of their frequencies, counting none as over 100%, which is too wide for the method, whose limit is 8%. That width may be the method's error, since the crystal has stiff bonds, with phonons up to 3322 cm⁻¹, and where such bonds swing, as in a molecular ion, this method can overstate four-phonon scattering. Without four-phonon scattering, whose calculated rates are unsure once they are so high, the mean width would be 4.3%. The fitted force constants give no imaginary phonon.", "Much of the heat would pass by tunnelling between modes, which this method overestimates in a crystal of weakly bound layers, chains or molecules. The solution itself came to 4.31 W/(m K), as a mean over directions. That and the figures below may be far off, and count as no values. In our tests, crystals that were too anharmonic mostly came out at 0.4 to 0.9 times their measured conductivities, but CuI at 4 times. The force constants were fitted to the forces in 142 randomly displaced supercells, with Born charges found by perturbation theory with PBEsol+U, on the crystal as relaxed in that, with a U of 3.32 eV on Co.", "By direction, the solution came to 3.63 W/(m K) along a, 5.26 along b and 4.03 along c, and its principal values are 3.22, 4.17 and 5.54. The lowest lies 26° from the normal to b and c. The lowest isn't settled, since much of it is tunnelling between modes, which this method overestimates across weakly bound layers or chains. The middle principal value, 4.17, may be too high, since 99% of it is tunnelling between modes, which this method overestimates across weakly bound chains or molecules.", "The heat capacity is 1.88 MJ/(m³ K). In displacements as large as classical thermal motion's, the cubic forces are 13% of the harmonic ones. The strongest bonds set that figure, which says little of a loosely held atom. Over all the modes, most of which carry little heat, the phonons' widths are on average 71.6% of their frequencies, and would be 4.3% without four-phonon scattering. Four-phonon collisions make 89% of the scattering of those that carry the heat.", "Half of the heat is carried by phonons below 37 cm⁻¹, and nine tenths below 106, in a spectrum that reaches 3322 and whose widest gap runs from 1601 to 3018. Half is carried by free paths of over 0.53 nm, in modes that hold 0.55% of the heat capacity. Half is carried by phonons that are faster than 2.0 km/s, and half by those that live longer than 0.25 ps. These medians follow whichever modes still carry the heat, so more scattering can raise them.", "By frequency, in steps of 20 cm⁻¹ from zero, the shares of the heat are 5, 55, 20, 5, 3, 5, 1, 0, 0 and 0%, with 5% above 200. By branch, counted from the lowest at each wavevector, the first 6 carry 30, 31, 18, 6, 2 and 1%, and the other 135 together 13%.", "These are the 8 modes with the largest shares of the heat on this mesh of 63 wavevectors, each with its number of equivalent wavevectors, its frequency, speed and lifetime, and their joint share: branch 2 at q = (1/7, 0, 0), ×2, 26 cm⁻¹, 3.0 km/s, 0.62 ps, 12.4%; branch 1 at q = (0, 0, 1/3), ×2, 24 cm⁻¹, 1.4 km/s, 1.1 ps, 8.2%; branch 3 at q = (1/7, 0, 0), ×2, 40 cm⁻¹, 3.8 km/s, 0.25 ps, 8.0%; branch 3 at q = (0, 0, 1/3), ×2, 40 cm⁻¹, 2.4 km/s, 0.26 ps, 5.4%; branch 1 at q = (1/7, 0, 0), ×2, 17 cm⁻¹, 2.2 km/s, 0.47 ps, 5.0%; branch 2 at q = (0, 0, 1/3), ×2, 29 cm⁻¹, 2.0 km/s, 0.35 ps, 4.9%; branch 1 at q = (0, 1/3, 1/3), ×2, 27 cm⁻¹, 1.8 km/s, 0.32 ps, 3.5%; branch 2 at q = (1/7, 0, −1/3), ×2, 35 cm⁻¹, 2.2 km/s, 0.24 ps, 3.1%. The modes nearest Γ also stand for the longer waves that the mesh misses, so their shares, and those of the lowest frequencies, depend on the mesh. The four-phonon rates are sampled at random, so the lifetime and share of a mode that is scattered mostly that way can be far off.", "It would be 10% higher without four-phonon scattering, the same with one isotope of each element, and the same by relaxation times, which treat every collision as resisting the flow. Tunnelling between modes gives 100% of it, or 4.3 W/(m K), which is left out of the shares of the heat above. In grains of 100 nm, whose walls scatter every phonon, it is 4.31 W/(m K), or 100% as much. That includes 4.3 W/(m K) of tunnelling, which was calculated again with the walls' scattering added to the modes' widths. Of the heat in those grains, tunnelling aside, half is carried below 37 cm⁻¹ and nine tenths below 106, and the lowest three branches carry 79%. Tunnelling isn't calculated again for the mean values without four-phonon scattering and with one isotope of each element, but is held at 4.3 W/(m K).", "By the fitted force constants, the lowest optical mode at Γ is 60 cm⁻¹, with 70% of its kinetic energy on C (19% on C4 and 16% on C5), 15% on O and 15% on H; and the lowest mode of the waves that double the cell, at q = (0, 0, 1/2), is 27 cm⁻¹, with 37% of its kinetic energy on O (14% on O2 and 13% on O3), 32% on C and 26% on Co. Under 40 cm⁻¹ the fit can be off by tens of cm⁻¹, and can hide a weak instability. A mode can be low because its atoms are heavy, so these shares needn't show which atom is held most loosely.", "At 300 K its phonons are strongly damped. Heat then also shifts their frequencies, which is left out, and can change the value by a third or more. The widths and the four-phonon share may be too high, and the conductivity too low, since the crystal has stiff bonds, with phonons up to 3322 cm⁻¹, and where such bonds swing, as in a molecular ion, this method can overstate four-phonon scattering. Hydrogen's zero-point motion is large, and its effect on the force constants is left out. In our test, r²SCAN gave LiH 1.5 times its measured conductivity, and NaH 3 times a pressed pellet's.", "In its harmonic spectrum, by frozen waves, a mode at Γ or on the zone's boundary is too soft, beside the calculation's noise, to be sure of its frequency or that it's real.", "The remaining notes are on the crystal's structure and ground state.", "Its volume ends 8% smaller than in the measured structure from which it began. The calculation leaves out thermal and zero-point expansion.", "The magnetic order is undecided, since the lowest states are too close to rank with confidence."]}, "run_times": {"this_property": ["Drawing of randomly displaced supercells: 17 s on 4 vCPUs (Intel Xeon).", "r²SCAN+rVV10 single point, 146 runs (spin-polarised): from 12 s (141 atoms, 4 k-points) to 6.6 min (235 atoms, 9 k-points) on 16 vCPUs, summing to 1.7 h.", "PBEsol+U single point, 2 runs (47 atoms, 32 k-points, spin-polarised): 12 to 15 s each on 16 vCPUs (Intel Xeon).", "PBEsol+U search for the lowest filling of the orbitals (47 atoms, 8 k-points, spin-polarised, light settings): 2.4 min on 4 vCPUs (AMD EPYC).", "PBEsol+U relaxation, 3 runs (47 atoms, spin-polarised): from 16 s (24 k-points, 2 steps) to 1.9 min (32 k-points, 18 steps) on 16 vCPUs (Intel Xeon), summing to 3.0 min.", "PBEsol+U single point with band energies, 2 runs (47 atoms, 96 k-points, spin-polarised): 33 s (bands at 15 k-points) and 47 s (bands at 68 k-points) on 16 vCPUs (Intel Xeon).", "PBEsol+U DFPT permittivity and Born charges with their ground state (47 atoms, 48 k-points, further k-points of its own for the field's response, spin-polarised): 5.2 min on 16 vCPUs (Intel Xeon).", "phono3py and FourPhonon, phonon Boltzmann transport with three-phonon scattering and randomly sampled four-phonon processes, after a fit of force constants to given forces (47 atoms, 63 three-phonon q-points): 85 min on 16 vCPUs (Intel Xeon).", "Together these used 53 vCPU-hours."]}}